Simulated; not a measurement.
{"formula": "YPd2Al9", "space_group": "I4_1/amd", "property": "Bader charges", "method": {"name": "r²SCAN, with Bader's analysis of the density", "program": "our DFT code", "known_error": "In our tests on over 100 crystals, our DFT code's and VASP's mean charges of an element differed by 0.01 e in the median, and by about 0.3 e at most, in perchlorates, where our DFT code's match a calculation with all the electrons."}, "notes": ["Sites are numbered by element in the order of the structure's list, and are given only where an element's atoms differ by 0.05 e or more.", "A Bader charge is not an oxidation state: in a salt it's usually smaller, and in an alloy it also counts how the atoms share the space.", "Our own script averages the atoms' charges, and gives any maximum of the density on a bond between two like atoms of a non-metal or metalloid to those atoms.", "Electrons between the atoms, as in an electride, count as an atom's unless the density has a maximum there."], "values": {"mean_charges_e": {"Y": 1.6, "Pd": -3.21, "Al": 0.53}, "charges_of_unlike_sites_e": {"Al1": 0.92, "Al2": 0.49}, "mean_basin_volumes_Å3": {"Y": 17.4, "Pd": 29.1, "Al": 13.9}}, "structure": {"origin_choice": 2, "cell": {"a": 10.684, "c": 7.043}, "sites": [["Y", "4a", 0, 0.75, 0.125], ["Pd", "8d", 0, 0, 0.5], ["Al", "4b", 0, 0.25, 0.375], ["Al", "32i", 0.122, 0.0485, 0.1807]], "relaxed_in": "r²SCAN", "starting_structure": "a calculated one from the Alexandria database"}, "ground_state": {"method": "r²SCAN", "program": "our DFT code", "energy_above_hull_meV_per_atom": 92, "magnetic_order": "none"}, "run_times": {"this_property": ["Our DFT code, r²SCAN single point with Bader charges (24 atoms, 256 k-points): 23 s on 16 vCPUs (AMD EPYC)."]}}